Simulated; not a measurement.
{"formula": "SrYCuSi3", "space_group": "Fmmm", "property": "plasma frequency and Fermi velocity", "method": {"name": "r²SCAN", "program": "The DFT code and BoltzTraP2 26.3.1", "known_error": "In our tests on 28 metals, its plasma frequencies missed the measured ones by 13% in the median and were mostly too high, most of all in the magnets Fe and FeSn, at 1.7 and 2.6 times the measured."}, "notes": ["BoltzTraP2 interpolated the bands from 381 irreducible k-points. The sums over the Fermi surface are at 300 K, without spin–orbit coupling. The plasma frequency is Drude's, unscreened. All electrons are taken to have one mean free path λ, which isn't calculated. Correlations that make electrons heavier are left out."], "structure": {"cell": {"a": 8.047, "b": 8.622, "c": 14.138}, "sites": [["Sr", "8f", 0.25, 0.25, 0.25], ["Y", "8h", 0, 0.2406, 0], ["Cu", "8i", 0, 0, 0.334], ["Si", "8i", 0, 0, 0.164], ["Si", "16n", 0.2423, 0, 0.4179]], "relaxed_in": "r²SCAN", "starting_structure": "a calculated one from the Open Quantum Materials Database"}, "values": {"plasma_frequency_eV": 3.25, "rms_fermi_velocity_1e5_m_per_s": 4.57, "resistivity_times_mean_free_path_1e-16_ohm_m2": 22.7, "lowest_plasma_frequency_eV": 2.42, "highest_plasma_frequency_eV": 3.9, "resistivity_times_mean_free_path_along_best_axis_1e-16_ohm_m2": 15.5, "resistivity_times_mean_free_path_along_worst_axis_1e-16_ohm_m2": 40.5}, "ground_state": {"method": "r²SCAN", "program": "dft", "energy_above_hull_meV_per_atom": 51, "magnetic_order": "none"}, "notes_on_the_results": {"notes": ["The plasma frequency is 3.90 eV along a, 3.26 along c and 2.42 along b, with a root mean square of 3.25. On their own k-mesh, these sums have 0.40 states per eV and atom at the Fermi level.", "The resistivity times λ is 15.5 × 10⁻¹⁶ Ω m² along a, 23.4 along c and 40.5 along b, with a harmonic mean of 22.7."]}, "run_times": {"this_property": ["r²SCAN single point with band energies, 5 runs (12 atoms, 192 k-points): from 9 s (bands at 62 k-points) to 24 s (bands at 320 k-points) on 16 vCPUs (AMD EPYC), summing to 90 s.", "BoltzTraP2, band interpolation and Boltzmann transport, 3 runs (12 atoms, 4 bands): from 3 s (62 irreducible k-points) to 4 s (381 irreducible k-points) on 4 vCPUs (AMD EPYC), summing to 10 s.", "Together these used 25 vCPU-minutes."]}}